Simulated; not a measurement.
{"formula": "RbKCuCl4", "space_group": "P2_1/m", "property": "relaxed structure and formation energy", "method": {"name": "r²SCAN+U+rVV10 (U = 3 eV on Cu)", "program": "dft", "known_error": "On oxides, oxysalts and halides of mono- and divalent Cu in our tests, each left out of the fit of its elements' energies, it missed measured formation enthalpies by 0.02 eV per atom on average. Its competing phases and elements may have used any of our builds. Put on one zero, their energies agreed within 0.13 meV per atom in nine of ten, but about one magnetic run in fifty ended in another state."}, "notes": ["A learned potential took the relaxation's first steps, and DFT finished it. No distortion of lower symmetry was looked for, except any that an order of spins or orbitals brings, so the crystal may be unstable against one.", "The hull is built from a list of measured and predicted phases of these elements, in the same method. Most of those were relaxed by a learned potential and then loosely by DFT, which in a few left the potential's cell as it was.", "The energies of the metals with a U, and of O₂, F₂ and Cl₂, each have a shift that is fitted to measured formation enthalpies.", "A label such as Cl1 counts that element's sites, in the structure's order.", "The formation energy is relative to bcc Rb, bcc K, Cu's fitted energy and Cl₂'s fitted energy.", "Our list of phases has no other structure of this formula, so none was compared.", "Its gap is called direct or indirect in the zone of the magnetic cell, which is twice as large as the crystal's primitive cell and folds its bands.", "In our tests on five chlorides and bromides, the gap in r²SCAN with a U was up to 1.5 eV too narrow.", "r²SCAN+U+rVV10 can choose the wrong magnetic order, or give one to a crystal that really has none."], "caution": "Some of these results are doubtful; see the notes after them.", "values": {"formation_energy_eV_per_atom": -1.587, "energy_above_hull_meV_per_atom": 41, "band_gap_eV": 1.05, "gap_is_direct": true, "least_direct_gap_eV": 1.05, "density_g_per_cm3": 2.83, "volume_Å3_per_atom": 27.7, "magnetic_order": "antiferromagnetic", "kind_of_order_is_decided_in_this_method": true, "net_moment_μB_per_formula_unit": 0.0, "dimensions_of_bonding": 3, "is_polar": false, "nearest_neighbours_Å": {"Cu–Cl": 2.2, "K–Cl": 3.08, "Rb–Cl": 3.26}, "neighbours": {"Rb": "8 Cl at 3.26 to 3.43 Å", "K": "9 Cl at 3.08 to 3.74 Å and 1 Cu at 3.59 Å", "Cu": "4 Cl (2 at 2.20, 1 at 2.27 and 1 at 2.30 Å) [CuCl₄ tetrahedron, angles 99 to 114°]", "Cl1": "1 Cu at 2.30 Å, 4 K (1 at 3.15, 2 at 3.51 and 1 at 3.74 Å) and 1 Rb at 3.26 Å", "Cl2": "1 Cu at 2.27 Å, 1 K at 3.08 Å and 3 Rb (1 at 3.27 and 2 at 3.43 Å)", "Cl3": "1 Cu at 2.20 Å, 2 K at 3.21 and 3.24 Å and 2 Rb at 3.35 and 3.43 Å"}, "shortest_distances_of_other_pairs_Å": {"Rb–Cu": 3.96}, "lowest_mixture_of_other_formulas": [{"formula": "Rb3Cu2Cl7", "space_group": "Ccce", "share_of_atoms": 0.571, "formation_energy_eV_per_atom": -1.533, "structure_is_from": "the Materials Project"}, {"formula": "KCuCl3", "space_group": "P2_1/c", "share_of_atoms": 0.238, "formation_energy_eV_per_atom": -1.373, "structure_is_from": "the Materials Project"}, {"formula": "KCl", "space_group": "Fm-3m", "share_of_atoms": 0.191, "formation_energy_eV_per_atom": -2.232, "structure_is_from": "the Materials Project"}], "energy_above_that_mixture_meV_per_atom": 41}, "structure": {"cell": {"a": 6.714, "b": 6.688, "c": 9.172, "beta": 109.7}, "sites": [["Rb", "2e", 0.1872, 0.25, 0.4113], ["K", "2e", 0.2899, 0.25, 0.9618], ["Cu", "2e", 0.6963, 0.25, 0.788], ["Cl", "2e", 0.8758, 0.25, 0.051], ["Cl", "2e", 0.9212, 0.25, 0.6511], ["Cl", "4f", 0.5299, 0.0005, 0.2698]], "relaxed_in": "r²SCAN+U+rVV10 (U = 3 eV on Cu)", "before_relaxation": {"source": "a calculated one from the Alexandria database", "space_group": "P2_1/m", "cell": {"a": 6.993, "b": 6.938, "c": 9.314, "beta": 109.41}, "sites": [["Rb", "2e", 0.2111, 0.25, 0.4253], ["K", "2e", 0.2813, 0.25, 0.9502], ["Cu", "2e", 0.7207, 0.25, 0.8009], ["Cl", "2e", 0.8793, 0.25, 0.0562], ["Cl", "2e", 0.9059, 0.25, 0.6414], ["Cl", "4f", 0.4981, 0.0016, 0.2537]]}}, "notes_on_the_results": {"notes": ["Occupations of the d shells' natural orbitals, out of 1 for each spin, with U = 3 eV on Cu: Cu, majority 1.00 × 4, 0.99 and minority 1.00 × 2, 0.99 × 2, 0.43.", "The electrons with a U may settle in several states, and this is the lowest that a search found in this cell."]}, "run_times": {"relaxation_and_ground_state": ["The learned potential PET-MAD, first guess at the structure, which DFT may not use (14 atoms): 10 s on 4 vCPUs (AMD EPYC).", "r²SCAN+U+rVV10 single point, 3 runs (14 atoms): from 15 s (54 k-points, light settings) to 18 s (24 k-points, spin-polarised) on 4 vCPUs, summing to 50 s.", "r²SCAN+U+rVV10 single point, 20 runs (spin-polarised): from 10 s (14 atoms, 54 k-points, light settings) to 55 s (28 atoms, 48 k-points) on 16 vCPUs, summing to 7.3 min.", "r²SCAN+U+rVV10 search for the lowest filling of the orbitals (14 atoms, 12 k-points, spin-polarised, light settings): 4.4 min on 4 vCPUs (Intel Xeon).", "r²SCAN+U+rVV10 search for the lowest filling of the orbitals (28 atoms, 6 k-points, spin-polarised, light settings): 24 s on 16 vCPUs (Intel Xeon).", "r²SCAN+U+rVV10 relaxation (14 atoms, 54 k-points, spin-polarised, 9 steps): 18 s on 16 vCPUs (AMD EPYC).", "r²SCAN+U+rVV10 single point with band energies, 3 runs (28 atoms, 48 k-points, spin-polarised): from 75 s (bands at 42 k-points) to 2.6 min (bands at 112 k-points) on 16 vCPUs (Intel Xeon), summing to 5.2 min.", "Together these used 3.9 vCPU-hours."]}}